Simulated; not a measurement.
{"formula": "RbLiNpCl6", "space_group": "P-31c", "property": "magnetic ground state among collinear orders", "method": {"name": "r²SCAN+rVV10", "program": "dft", "known_error": "On compounds of Ce, Yb and the actinides in our tests, it told rightly whether a magnet has a net moment or is an antiferromagnet in 29 of 41, and gave moments to 30 of 43 that have no magnetic order."}, "notes": ["The moments are spins alone, and a site's is that within a sphere whose radius is about 0.4 of its atom's shortest bond.", "The values with spin–orbit coupling rest on a further run, with no atom moved and the spins started along c. All the others leave it out. A small change in an actinide's spin doesn't show that the coupling matters little.", "A partly filled 5f shell has several states in r²SCAN, and a calculation can end in one that is up to 0.1 eV per atom above the lowest, with another gap and another ranking of the magnetic orders.", "The moments on neptunium are the spins alone, without the orbital moment, which opposes the spin and is usually as large or larger. The real moments on neptunium, and their order, may be quite different, or they may vanish.", "r²SCAN puts the filled 5f levels of neptunium too high and the empty ones too low, so the real gap may be much wider than r²SCAN's, as it was by 1.5 to 2 eV in our tests of three dioxides.", "With spin–orbit coupling a gap in r²SCAN+rVV10 is usually too narrow, so it needn't be nearer the real one than the gap without."], "caution": "Some of these results are doubtful; see the notes after them.", "values": {"magnetic_order": "ferromagnetic", "kind_of_order_is_decided_in_this_method": false, "net_moment_μB_per_formula_unit": 3.0, "magnetisation_T": 0.13, "site_moments_μB": {"Np": 2.86}, "with_spin_orbit": {"sizes_of_spin_moments_μB": {"Np": 2.72}, "net_spin_moment_μB_per_formula_unit": 2.87}, "without_it_on_the_same_k_points": {"sizes_of_spin_moments_μB": {"Np": 2.86}, "net_spin_moment_μB_per_formula_unit": 3.0}, "list_of_orders": [{"order": "parallel spins", "energy_meV_per_magnetic_atom": 0}, {"order": "spins opposed in none of the Np–Np pairs at 6.67 Å and all at 8.17 Å", "energy_meV_per_magnetic_atom": 0.0}, {"order": "spins opposed in none of the Np–Np pairs at 6.67 Å and half at 8.17 Å", "energy_meV_per_magnetic_atom": 0.0}, {"order": "spins opposed in 2/3 of the Np–Np pairs at 6.67 Å and 1/3 at 8.17 Å", "energy_meV_per_magnetic_atom": 0.2}]}, "structure": {"cell": {"a": 6.672, "c": 14.42}, "sites": [["Rb", "2b", 0, 0, 0], ["Li", "2c", "1/3", "2/3", 0.25], ["Np", "2d", "2/3", "1/3", 0.25], ["Cl", "12i", -0.005, 0.3638, 0.6472]], "relaxed_in": "r²SCAN+rVV10", "starting_structure": "a calculated one from the Alexandria database"}, "ground_state": {"method": "r²SCAN+rVV10", "program": "dft", "energy_above_hull_meV_per_atom": 18}, "notes_on_the_results": {"notes": ["By their coarse meshes of k-points, the list's energies can be several meV off.", "The lowest orders that were compared lie within 1 meV per magnetic atom of each other, so in this method the crystal would order only below about 10 K, if at all, unless other pairs of spins couple more strongly.", "The magnetic order is undecided, since the lowest states are too close to rank with confidence. One of them has opposed spins and no net moment, and the values are for another.", "This is the lowest state found from seven collinear starts. The list's distances and energies, per Np, are from rougher runs with fewer k-points, on the structure relaxed from parallel spins. With the full k-points, and relaxed only where that promised a gain, the best other state lies within 0.1 meV per Np of it. The list leaves out further states, from +0.2 up."]}}